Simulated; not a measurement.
{"property": "core-level binding energies and their shifts (XPS)", "surface": "bare NiSi(010), in the setting Pnma, whose b is the shortest axis", "species": "AsH3 (arsine), after a reaction on the surface. It is split into AsH (bonded to the surface's Ni and Si) and 2 × H (bonded to the surface's Si). Within the adsorbate 2 As–H bonds opened.", "structure_from": "r²SCAN+rVV10 in our DFT code relaxed it, after a search with a learned potential. That search was for the whole adsorbate and met this product on the way, so other products may lie lower, and the barrier to it wasn't calculated. In that functional it lies at -2.83 eV from the clean slab and the free adsorbate.", "series": ["Core levels of the products of the adsorption of the hydrides of Ge, As, Se and Br on bare NiSi(010), in the setting Pnma, whose b is the shortest axis, changing the element", "Core levels of the products of the adsorption of the hydrides of group 15 on bare NiSi(010), in the setting Pnma, whose b is the shortest axis, changing the element", "Core levels of the products of the adsorption of the compounds MH3 on bare NiSi(010), in the setting Pnma, whose b is the shortest axis, changing the central atom M", "Core levels of the products of the adsorption of AsH3 on bare silicides and aluminides, changing the compound"], "slab": "The slab was cut from the bulk crystal, with 5 atomic layers. The lowest 2 are held at the bulk's places. Here its cell has 40 Ni, 40 Si, As and 3 H in all, on 1.13 nm², which makes 0.89 of the added species per nm². This five-layer slab takes a (1×2) distortion of up to 0.5 Å, which is calculated and not a measured one, and an adsorbate can change it. The clean face is metastable, as a rearranged form of a slab of 80 atoms lies about 0.1 eV lower in r²SCAN+rVV10.", "definition": "A binding energy is the energy that takes one electron out of that atom's core shell, with the other electrons relaxed and the nuclei held, as in the main line of an X-ray photoelectron spectrum (XPS). It counts from the Fermi level. For a shift from a gas, the clean face's work function is added. A shift is this line less the other, so that a positive one is a higher binding energy. Its initial-state part is the change in the depth of the shell's Kohn–Sham level without a hole, and its final-state part is the rest, which is negative where the hole is better screened. Satellites, multiplets and vibrations are left out.", "method": "Plane-wave PAW DFT in VASP 6.6.1, in r²SCAN, RPBE and PBEsol, all on that one structure, with a cutoff of 450 eV, real-space projectors, Gaussian smearing of 0.15 eV, a shifted 3×3 mesh, and the Coulomb kernel cut off across the vacuum. The PAW files are Ni, Si_GW, As_GW and H. Each energy is the difference of two self-consistent total energies, with and without the hole (ΔSCF). The hole is spherical and has no spin, and the rest of the core is frozen. The runs have no spin. The electron goes to the Fermi level. Our own classical correction, for a charge and its mirror image with the calculated dipole, takes out the repulsion of the hole's periodic images. Charges are Bader's, from critic2, and count the hole's own. They're only a rough guide to a shift, since a hole makes its atom's basin swell, and the border between two atoms of one element moves easily. So a species' gain of Bader electrons overstates what the hole draws from the slab, most of all where its atom is bonded to the surface. A bond here is a distance within about 0.4 Å of the sum of two covalent radii.", "scale": "The calculation gives only differences, so each functional is made to match one measured line of each element, which no shift depends on: As 3d5/2 at 41.7 eV from the Fermi level in arsenic (as given by the X-Ray Data Booklet); Ni 2p3/2 at 852.8 eV from the Fermi level in NiAl (as given by Hsu et al., 1988); Si 2p3/2 at 107.1 eV in SiH4 gas (our estimate from the 107.3 eV that Ozaki et al., 2016 give for Si 2p, which we take for the doublet's centre).", "known_errors": "Our lab check was on faces of metals, clean and with atoms or small molecules. r²SCAN missed 19 measured shifts of the substrate's own top atoms by 0.07 eV on average, or 20% of their mean size (RPBE by 0.06 eV and PBEsol by 0.06 eV), and by 0.1 at most, and had the right sign in 15 of the 15 of 0.2 eV or more. It missed 34 binding energies by 0.20 eV on average, or 0.05% (RPBE by 0.26 eV and PBEsol by 0.27 eV), and by 0.7 at most. In a change of those from one species or surface to another it missed by 0.29 eV, or 23% of the changes' mean size. That met our own marks. It had no case like this one, with such a species on this sort of substrate, so these values' errors may be larger. The scale of As and Ni is set in a metallic crystal, and carries over to other materials less well. On such scales r²SCAN's binding energies of gases were off from measurements by -0.1 to +0.1 eV for Sn, -1.2 to -0.3 eV for Ti, -1.1 to -0.3 eV for Cr, +0.3 to +0.4 eV for Fe and +0.2 to +0.9 eV for Co (at most 0.3%), and no other element was tested. A distance between such a line and another element's has that error too, and shifts between like compounds should be surer. On the molecules by which we chose the PAW files, r²SCAN's shifts differed on average from those of all-electron PySCF, whose whole core relaxes, by 0.07 eV for As (3%; 3 molecules; 0.03 eV in the final-state part alone), 0.08 eV for Ni (8%; 3 molecules; 0.23 eV in the final-state part alone) and 0.18 eV for Si (7%; 6 molecules; 0.11 eV in the final-state part alone). In tests on Al, Cu or Ru, a line moved by 0.02 eV on average and 0.07 at most with the holes twice as far apart, at the same coverage (6 holes, in PBEsol); by 0.01 eV on average and 0.02 at most with a finer k-mesh (6 holes, in PBEsol); by 0.04 eV on average and 0.14 at most with a cutoff of 600 eV and exact projectors (6 holes, in r²SCAN). At the top of a tall species the holes' distance moved one by 0.11 eV. No thicker slab of a metal was tested. No shift of a surface species from a free molecule was checked against measurements, and such a one also has the error of the face's vacuum level. The lines are for this coverage, and include the field of the species in the other cells. In three PBEsol tests outside metals, a quarter of the coverage moved a line by 0.14 to 0.37 eV, or 14 to 27% of the species' change to the vacuum level. A line also depends on its structure: bonds 0.02 Å shorter moved one molecule's Hf 4f by 0.22 eV.", "substrate": {"about": "Its own lines are of a hole in a supercell of 96 atoms of the bulk crystal, at the slab's calculated lattice. The scales' crystals have lattices of their own, so even a pure metal's line can differ a little from the one that sets its scale.", "binding_energy_eV": {"Ni 2p3/2": {"r²SCAN": 853.74, "RPBE": 853.68, "PBEsol": 853.66}, "Si 2p3/2": {"r²SCAN": 99.57, "RPBE": 99.68, "PBEsol": 99.77}}, "clean_face's_work_function_eV": {"r²SCAN": 4.72, "RPBE": 4.54, "PBEsol": 4.73}, "work_function_with_the_species_in_r²SCAN_eV": 4.67}, "lines": [{"line": "As 3d5/2", "atom": "As1", "which_is": "As in AsH, bonded to H, and to Si and 2 Ni of the surface", "atoms_like_it_with_itself": 1, "bond_lengths_ang": {"H": [1.53], "surface Si": [2.4], "surface Ni": [2.4, 2.46]}, "height_over_the_clean_face's_outermost_heavy_atom_ang": 1.7, "binding_energy_eV": {"r²SCAN": 40.91, "RPBE": 41.0, "PBEsol": 41.02}, "shifts": [{"from": "free AsH3's As bonded to 3 H", "eV": {"r²SCAN": -3.32, "RPBE": -3.38, "PBEsol": -3.15}, "initial-state_part_in_r²SCAN_eV": 0.7, "final-state_part_in_r²SCAN_eV": -4.02}], "in_r²SCAN": {"bader_charge_without_and_with_the_hole_e": [-0.07, -0.35], "species'_gain_of_bader_electrons_with_the_hole": 1.09, "correction_for_the_hole's_images_already_included_eV": 0.0}}, {"line": "Ni 2p3/2", "atom": "Ni2", "which_is": "surface Ni bonded to 4 Si, and to As of the species", "atoms_like_it_with_itself": 1, "bond_lengths_ang": {"Si": [2.25, 2.28, 2.33, 2.37], "species As": [2.4]}, "height_over_the_clean_face's_outermost_heavy_atom_ang": 0.1, "binding_energy_eV": {"r²SCAN": 853.09, "RPBE": 853.05, "PBEsol": 853.04}, "shifts": [{"from": "the substrate's own line", "eV": {"r²SCAN": -0.65, "RPBE": -0.63, "PBEsol": -0.63}, "initial-state_part_in_r²SCAN_eV": -0.64, "final-state_part_in_r²SCAN_eV": -0.01}], "in_r²SCAN": {"bader_charge_without_and_with_the_hole_e": [-0.41, -0.05], "correction_for_the_hole's_images_already_included_eV": 0.0}}, {"line": "Si 2p3/2", "atom": "Si3", "which_is": "surface Si bonded to 4 Ni and Si, and to As of the species", "atoms_like_it_with_itself": 1, "bond_lengths_ang": {"Ni": [2.26, 2.35, 2.38, 2.42], "Si": [2.53], "species As": [2.4]}, "height_over_the_clean_face's_outermost_heavy_atom_ang": 0.1, "binding_energy_eV": {"r²SCAN": 99.42, "RPBE": 99.49, "PBEsol": 99.63}, "shifts": [{"from": "the substrate's own line", "eV": {"r²SCAN": -0.14, "RPBE": -0.18, "PBEsol": -0.14}, "initial-state_part_in_r²SCAN_eV": -0.07, "final-state_part_in_r²SCAN_eV": -0.07}], "in_r²SCAN": {"bader_charge_without_and_with_the_hole_e": [0.51, -0.38], "correction_for_the_hole's_images_already_included_eV": 0.0}}, {"line": "Si 2p3/2", "atom": "Si4", "which_is": "surface Si bonded to H, 4 Ni and Si", "atoms_like_it_with_itself": 2, "bond_lengths_ang": {"H": [1.5], "Ni": [2.27, 2.4, 2.44, 2.44], "Si": [2.47]}, "height_over_the_clean_face's_outermost_heavy_atom_ang": 0.1, "binding_energy_eV": {"r²SCAN": 99.13, "RPBE": 99.23, "PBEsol": 99.33}, "shifts": [{"from": "the substrate's own line", "eV": {"r²SCAN": -0.44, "RPBE": -0.44, "PBEsol": -0.43}, "initial-state_part_in_r²SCAN_eV": -0.55, "final-state_part_in_r²SCAN_eV": 0.11}], "in_r²SCAN": {"bader_charge_without_and_with_the_hole_e": [0.86, -0.07], "range_of_the_like_atoms'_initial-state_shifts_from_this_one_eV": [0.0, 0.09], "correction_for_the_hole's_images_already_included_eV": 0.0}}, {"line": "Ni 2p3/2", "atom": "Ni5", "which_is": "surface Ni bonded to 5 Si, and to As of the species", "atoms_like_it_with_itself": 1, "bond_lengths_ang": {"Si": [2.29, 2.34, 2.37, 2.42, 2.65], "species As": [2.46]}, "height_over_the_clean_face's_outermost_heavy_atom_ang": -0.1, "binding_energy_eV": {"r²SCAN": 853.17, "RPBE": 853.13, "PBEsol": 853.12}, "shifts": [{"from": "the substrate's own line", "eV": {"r²SCAN": -0.57, "RPBE": -0.55, "PBEsol": -0.54}, "initial-state_part_in_r²SCAN_eV": -0.5, "final-state_part_in_r²SCAN_eV": -0.07}], "in_r²SCAN": {"bader_charge_without_and_with_the_hole_e": [-0.28, 0.05], "correction_for_the_hole's_images_already_included_eV": 0.0}}], "agreement_of_the_functionals": {"shifts_whose_sign_they_agree_on": 5, "shifts_whose_sign_they_disagree_on": 0, "their_mean_span": "0.07 eV, or 7% of the shifts' mean size"}, "clean_face's_top_atoms'_binding_energies_in_r²SCAN_eV": ["Si bonded to 4 Ni and Si, 0.0 Å deep: 98.99", "Ni bonded to 4 Si, 0.0 Å deep: 852.90", "Si bonded to 5 Ni, 0.0 Å deep: 99.49", "Ni bonded to 5 Si, 0.1 Å deep: 852.82", "Ni bonded to 6 Si, 1.4 Å deep: 853.49", "Si bonded to 6 Ni and Si, 1.7 Å deep: 99.35", "Ni bonded to 6 Si, 2.0 Å deep: 853.55"], "structure": {"about": "In Å, with z along the outward normal. The atoms with lines are numbered, and the rest of the species and the slab's nearest atoms follow.", "cell_ang": [[10.179, 0.0, 0.0], [0.0, 11.095, 0.0], [0.0, 0.0, 20.0]], "atoms": ["As1 0.00 0.00 0.00", "Ni2 1.65 -0.78 -1.57", "Si3 -1.65 0.73 -1.58", "Si4 0.89 3.34 -1.52", "Ni5 -0.75 -1.51 -1.79", "H -0.75 -0.91 0.96", "H 1.30 2.80 -0.18", "Si 2.66 -1.72 -3.34", "Ni -3.39 -0.71 -1.70", "Ni -0.81 4.83 -1.69", "Si 3.36 0.72 -1.50", "Si -2.40 -1.71 -3.36", "Si 0.23 0.14 -3.17", "Si 1.00 -3.06 -1.73", "Ni -0.69 2.32 -3.01", "Ni -3.27 1.75 -2.98", "Ni 1.86 1.74 -3.08", "Ni 1.72 5.62 -1.78", "Si 2.70 3.94 -3.09", "Ni -0.69 -3.16 -3.64", "Si -1.53 -4.04 -1.68", "Ni 4.25 -1.51 -1.78", "Ni -0.81 -0.97 -4.93", "Si 0.15 5.82 -3.38", "H 3.73 1.34 -0.19", "Si -1.66 1.24 -4.85", "Si 0.90 2.86 -4.86", "Ni 1.76 -0.29 -4.92"]}, "run_times": ["the ground state of a slab in VASP, in PBEsol and then RPBE and then r²SCAN (84 atoms): 1,972 s on 16 vCPUs (Intel Xeon).", "a core hole of a slab in VASP, in PBEsol and then RPBE and then r²SCAN, 5 runs (84 atoms): 1,224 to 1,609 s each on 16 vCPUs (AMD EPYC, Intel Xeon)."]}